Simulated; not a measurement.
{"formula": "Fe5Ga3Sn2", "space_group": "Cmcm", "property": "Mössbauer parameters", "of": {"nucleus": "119Sn"}, "method": {"name": "r²SCAN", "program": "dft", "known_error": "In our tests its isomer shifts missed 27 measured ones by 0.12 mm/s on average, and its splittings were typically a quarter off, and too large for tin(II)."}, "notes": ["The parameters are for atoms at rest. Velocities are for the γ ray of 23.87 keV. The splitting has the sign of eQVzz, for the excited level's tabulated quadrupole moment Q of −132 mb (Stone, IAEA, INDC(NDS)-0833, 2021). A site's number counts its element's sites in the structure's order.", "The hyperfine field rests on the calculated magnetic order, leaves out its orbital and dipolar parts, and isn't given as a value. At Sb in Pd₂MnSb it was 15% too large (Phys. Rev. C 13, OSTI 7362589).", "The isomer shift is against CaSnO₃ or SnO₂, from the density at the nucleus by a straight line that is fitted to the measured shifts of 27 sites. How well it ranks similar crystals hasn't been tested.", "Spin–orbit coupling is left out, which can move the gradients at and beside Sn. In our tests it moved some heavy elements' by next to nothing, and Bi's in Bi₂Se₃ by over half.", "The gradients are those of the magnetic state, whose order, uneven filling of the orbitals or slight distortion can give a site a gradient or an asymmetry that the structure's symmetry forbids.", "The remaining notes are on the crystal's structure and ground state.", "r²SCAN puts the magnetic metals Cr, Fe and Co too low in energy beside many of their compounds, so one that has been made can seem unstable, most of all where that element is among its competing phases. r²SCAN puts grey tin, the reference for Sn, about 0.1 eV per atom too far below white tin, the metal (against the real difference in Mehl et al., arXiv:2010.07168). So a metal's formation energy can be about 0.1 eV too high for each Sn atom, as our fit to measured intermetallics also finds, with a wide scatter. That changes its energy above the hull only where elemental Sn is a competing phase.", "r²SCAN can give a metal moments that are too large, or that the real one lacks, and can choose the wrong order."], "values": {"sites": {"Sn1": {"isomer_shift_mm_per_s": 1.66, "quadrupole_splitting_mm_per_s": 1.54, "Vzz_1e21_V_per_m2": -18.5, "asymmetry": 0.17, "Vzz_axis": "along a", "contact_hyperfine_field_T": null}, "Sn2": {"isomer_shift_mm_per_s": 1.62, "quadrupole_splitting_mm_per_s": 1.05, "Vzz_1e21_V_per_m2": -11.5, "asymmetry": 0.8, "Vzz_axis": "along a", "contact_hyperfine_field_T": null}}, "mean_isomer_shift_mm_per_s": 1.64}, "structure": {"cell": {"a": 4.272, "b": 12.215, "c": 11.739}, "sites": [["Fe", "4c", 0, 0.3354, 0.25], ["Fe", "8f", 0, 0.1523, 0.1324], ["Fe", "8f", 0, 0.4754, 0.6112], ["Ga", "4a", 0, 0, 0], ["Ga", "8f", 0, 0.3224, 0.0245], ["Sn", "4c", 0, 0.7084, 0.25], ["Sn", "4c", 0, 0.9629, 0.25]], "relaxed_in": "r²SCAN", "starting_structure": "a guess, made by putting other elements into another crystal's structure, and relaxing or resizing it with learned potentials"}, "ground_state": {"method": "r²SCAN", "program": "dft", "energy_above_hull_meV_per_atom": 130, "magnetic_order": "ferromagnetic"}, "notes_on_the_results": {"notes": ["At Sn1 the calculation gives a contact hyperfine field of −11.7 T, counted as positive along the crystal's net spin moment.", "At Sn2 the calculation gives a contact hyperfine field of −16.3 T, counted as positive along the crystal's net spin moment.", "By Löwdin's projections, Sn1's valence shell holds 1.42 s and 2.99 p electrons, of which the p orbital along the axis of Vzz holds 1.14 electrons, and the two across it 0.92 each on average; Sn2's valence shell holds 1.40 s and 3.03 p electrons, of which the p orbital along the axis of Vzz holds 1.15 electrons, and the two across it 0.94 each on average. These counts move charge from anions to cations, so they compare only between sites with like neighbours, and to about 0.03 electron. In our tests such counts followed large changes of a gradient, but not always those of about 10%. In a few test crystals an s electron was worth about +3.6 mm/s of shift, and a p electron −0.4."]}, "run_times": {"this_property": ["r²SCAN single point with electric field gradients, 2 runs (20 atoms, spin-polarised): 84 s (288 k-points) and 2.2 min (640 k-points) on 16 vCPUs (AMD EPYC).", "r²SCAN single point (20 atoms, 288 k-points, spin-polarised): 92 s on 16 vCPUs (AMD EPYC).", "Together these used 82 vCPU-minutes."]}}